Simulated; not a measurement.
{"material": "amorphous Ge₆₁Ti₃₉ oxide", "family": "optical oxide films and glasses", "design": {"base": "Ti", "second": "Ge", "second_percent": 61, "third": null, "third_percent": 0, "fourth": null, "fourth_percent": 0}, "nominal_atomic_percent": {"Ge": 20.33, "O": 66.67, "Ti": 13.0}, "method": "One cell of this glass, which learned potentials quenched from the melt and DFT then relaxed. One cell's values scatter about the glass's. Springs kept the hot anions from pairing. So fast a quench leaves more disorder than a real glass has, and the composition may really crystallise or unmix. VASP then calculated the cells in r²SCAN+rVV10 at one k-point, without spin. A cell counts as relaxed if no force is over 0.15 eV/Å. A learned potential proposes how the ions follow a strain or a field, and directions in which it slides are pinned. That can leave one cell's modulus a fifth too high. The moduli are Voigt's averages, an upper bound. Neighbours are counted within 1.32 times the cation's usual distance to its three nearest anions, and their means are over the cations. The mean bond length averages each kind of bond's median. The formation energy is from the elements' crystals and molecules, whose runs had their own cutoff and k-meshes, with no correction. The electrons' responses are plain r²SCAN's. The spectrum is of independent electrons on a finer mesh, with the empty bands raised by HSE06's shift. Tauc's line is fitted where α is 30,000 to 200,000 per cm, and no gap is given where it ends well below the cells' lowest transitions. The index is at 633 nm, from ε∞ in a finite field, with that spectrum's dispersion.", "check_against_measurements": {"summary": "Against measurements on dense films and bulk glasses of oxides and oxynitrides, this method's mean error, and its root-mean-square error in a change, were: density 1% low and 5% (45 cases); Young's modulus 18% low and 21% (29 cases); index 1% high and 3% (34 cases); dielectric constant κ 3% low and 37% (76 cases); Tauc gap 13% low and 23% (31 cases, and 1 with no value). Over amorphous materials of all sorts, they were 1% high and 2% for 50 bond lengths, and 1% high and 13% for 53 coordination numbers. No formation energy or thermal conductivity was compared.", "properties": {"density": {"bar": "met", "least_change_taken_as_resolved": "12%"}, "Young's modulus": {"bar": "missed, with an error in a change of 21% (23% among films), against a bar of 11% and 64% for predicting no change", "least_change_taken_as_resolved": "26%"}, "refractive index": {"bar": "missed, with an error in a change of 4.1% among films, against a bar of 3.5% and 19% for predicting no change", "least_change_taken_as_resolved": "7%"}, "dielectric constant κ": {"bar": "missed, with an error in a change of 37% (45% among films), against a bar of 15% and 90% for predicting no change", "least_change_taken_as_resolved": "57%"}, "Tauc gap": {"bar": "missed, with an error in a change of 23%, against a bar of 9% and 39% for predicting no change", "least_change_taken_as_resolved": "26%"}, "mean bond length": {"bar": "missed, with an error in a change of 2.7% among films, against a bar of 2% and 22% for predicting no change", "least_change_taken_as_resolved": "4%"}, "mean coordination number": {"bar": "missed, with an error in a change of 13% (15% among films), against a bar of 10% and 69% for predicting no change", "least_change_taken_as_resolved": "17%"}}}, "atoms_in_the_cell": {"Ge": 21, "O": 68, "Ti": 13}, "density_g_per_cm3": 3.726, "youngs_modulus_gpa": 53.914, "mean_coordination": 4.471, "mean_bond_length_angstrom": 1.797, "formation_energy_ev_per_atom": -2.292, "bulk_modulus_gpa": 38.248, "shear_modulus_gpa": 21.309, "failures": [], "structure_from_the_learned_potential": {"cubic_cell_side_angstrom": 11.315, "positions_angstrom": {"Ge": [[1.375, 4.825, 8.266], [7.104, 6.026, 8.519], [7.377, 3.031, 2.122], [9.558, 0.086, 11.219], [10.425, 8.532, 11.097], [0.345, 10.754, 6.496], [3.544, 4.019, 2.558], [3.883, 2.904, 8.516], [5.868, 1.96, 10.845], [7.814, 0.839, 8.73], [9.451, 7.943, 2.59], [6.379, 10.531, 6.457], [7.951, 8.372, 5.268], [10.655, 3.328, 4.766], [5.935, 5.684, 2.952], [6.314, 7.224, 0.084], [4.91, 3.625, 5.645], [10.377, 2.276, 1.72], [9.952, 6.028, 5.222], [0.746, 5.887, 11.09], [2.139, 1.756, 0.739]], "O": [[4.92, 3.969, 3.643], [3.026, 0.258, 0.867], [3.403, 7.928, 6.29], [3.664, 2.433, 5.301], [2.953, 4.35, 8.829], [8.267, 6.654, 5.348], [2.967, 8.716, 1.946], [1.686, 6.074, 7.137], [6.794, 5.996, 10.248], [5.345, 10.097, 1.953], [10.49, 1.525, 0.101], [5.763, 6.644, 7.616], [4.57, 7.478, 0.037], [0.577, 7.628, 0.003], [10.745, 7.01, 6.446], [1.281, 8.076, 4.642], [8.37, 1.779, 7.398], [5.169, 3.093, 7.402], [10.865, 8.952, 2.595], [6.66, 3.465, 5.442], [10.177, 8.574, 9.395], [0.15, 5.023, 4.75], [6.03, 2.871, 1.008], [10.613, 10.992, 5.069], [8.973, 9.171, 6.484], [4.258, 5.637, 2.029], [8.206, 11.083, 0.986], [0.273, 5.484, 9.473], [9.196, 7.772, 0.852], [5.675, 6.717, 4.329], [1.776, 11.237, 5.565], [0.14, 0.458, 7.891], [1.486, 6.762, 2.348], [1.967, 4.285, 3.162], [10.768, 10.177, 0.19], [10.101, 0.856, 2.899], [7.323, 4.591, 2.897], [8.482, 7.03, 8.185], [6.812, 10.846, 8.113], [3.878, 0.188, 3.752], [2.781, 1.614, 7.93], [7.242, 2.111, 9.794], [2.476, 5.828, 11.268], [5.732, 0.221, 10.95], [8.808, 2.936, 1.175], [9.533, 4.381, 5.892], [6.896, 8.817, 11.009], [10.07, 6.473, 3.394], [0.004, 4.899, 0.993], [0.61, 2.115, 4.803], [6.347, 8.816, 5.901], [3.35, 2.943, 1.226], [0.551, 3.326, 7.849], [9.207, 2.219, 5.072], [4.407, 2.499, 10.112], [1.593, 10.54, 3.029], [8.263, 8.805, 3.571], [7.633, 4.466, 7.965], [6.666, 6.816, 1.745], [0.888, 1.798, 2.001], [1.564, 1.99, 10.421], [4.181, 5.2, 5.92], [0.573, 9.147, 7.166], [4.758, 11.117, 6.377], [10.5, 3.606, 2.988], [9.055, 11.265, 9.555], [7.389, 1.611, 3.169], [7.487, 11.167, 5.272]], "Ti": [[8.022, 3.37, 6.6], [8.603, 0.787, 4.191], [9.809, 8.08, 7.702], [4.878, 6.852, 6.035], [1.124, 1.785, 8.646], [0.493, 5.258, 2.791], [3.568, 10.537, 2.232], [3.243, 6.979, 1.1], [3.499, 0.655, 5.435], [1.275, 8.622, 2.952], [1.585, 7.711, 6.375], [0.495, 0.533, 3.823], [6.56, 10.325, 0.65]]}}, "structure_relaxed_by_dft": {"cubic_cell_side_angstrom": 11.297, "positions_angstrom": {"Ge": [[1.351, 4.805, 8.225], [7.113, 6.011, 8.501], [7.383, 3.064, 2.159], [9.529, 0.07, 11.245], [10.422, 8.504, 11.076], [0.317, 10.738, 6.432], [3.56, 4.015, 2.563], [3.85, 2.87, 8.517], [5.852, 1.989, 10.873], [7.77, 0.841, 8.749], [9.403, 7.888, 2.564], [6.351, 10.537, 6.425], [7.922, 8.355, 5.259], [10.676, 3.309, 4.794], [5.933, 5.693, 2.973], [6.317, 7.223, 0.086], [4.917, 3.617, 5.653], [10.368, 2.316, 1.697], [9.937, 6.013, 5.215], [0.746, 5.822, 11.08], [2.144, 1.774, 0.7]], "O": [[4.942, 3.98, 3.653], [3.006, 0.249, 0.791], [3.394, 7.944, 6.266], [3.625, 2.471, 5.301], [2.915, 4.318, 8.824], [8.251, 6.638, 5.353], [2.937, 8.689, 1.921], [1.701, 6.056, 7.106], [6.805, 5.99, 10.234], [5.304, 10.052, 1.991], [10.462, 1.525, 0.084], [5.794, 6.686, 7.602], [4.568, 7.452, 0.024], [0.579, 7.57, 0.015], [10.742, 7.002, 6.432], [1.261, 8.05, 4.621], [8.403, 1.749, 7.426], [5.143, 3.066, 7.408], [10.824, 8.899, 2.561], [6.665, 3.38, 5.456], [10.217, 8.579, 9.367], [0.184, 5.012, 4.763], [6.023, 2.93, 1.041], [10.581, 10.957, 4.989], [8.954, 9.158, 6.475], [4.247, 5.647, 2.045], [8.213, 11.047, 1.082], [0.261, 5.451, 9.453], [9.171, 7.717, 0.816], [5.68, 6.755, 4.334], [1.769, 11.19, 5.512], [0.087, 0.467, 7.826], [1.478, 6.722, 2.337], [1.985, 4.255, 3.192], [10.766, 10.154, 0.197], [10.097, 0.883, 2.879], [7.349, 4.622, 2.947], [8.513, 6.993, 8.18], [6.715, 10.88, 8.095], [3.789, 0.328, 3.63], [2.727, 1.593, 7.926], [7.207, 2.139, 9.791], [2.481, 5.768, 11.259], [5.758, 0.248, 11.022], [8.792, 2.963, 1.169], [9.519, 4.371, 5.878], [6.886, 8.831, 11.011], [10.05, 6.429, 3.382], [0.03, 4.808, 1.009], [0.647, 2.083, 4.784], [6.317, 8.815, 5.891], [3.366, 2.936, 1.227], [0.514, 3.315, 7.775], [9.244, 2.18, 5.109], [4.369, 2.449, 10.116], [1.577, 10.497, 2.976], [8.237, 8.776, 3.554], [7.606, 4.446, 7.929], [6.668, 6.815, 1.751], [0.9, 1.8, 1.981], [1.533, 2.06, 10.383], [4.215, 5.21, 5.936], [0.573, 9.141, 7.126], [4.741, 11.138, 6.247], [10.487, 3.598, 3.014], [8.951, 11.19, 9.604], [7.399, 1.636, 3.195], [7.497, 11.135, 5.256]], "Ti": [[8.04, 3.326, 6.597], [8.625, 0.776, 4.187], [9.81, 8.072, 7.685], [4.874, 6.875, 6.034], [1.065, 1.781, 8.615], [0.509, 5.226, 2.811], [3.528, 10.531, 2.185], [3.235, 6.963, 1.08], [3.456, 0.693, 5.349], [1.255, 8.579, 2.926], [1.585, 7.701, 6.359], [0.512, 0.541, 3.75], [6.56, 10.306, 0.726]]}}, "run_times": ["melt and quench on the learned potential PET-MAD-S 1.6 (with VASP's single points, to correct its pressure), 6 runs (99 to 102 atoms): 5,561 to 8,067 s each on 4 vCPUs (Intel Xeon).", "r²SCAN+rVV10 relaxation in VASP, 6 runs (99 to 102 atoms): 978 to 2,380 s each on 16 vCPUs (AMD EPYC).", "r²SCAN response to a field in VASP, 4 runs (99 to 102 atoms): 3,128 to 4,777 s each on 16 vCPUs (AMD EPYC, Intel Xeon).", "r²SCAN+rVV10 force constants in VASP, 4 runs (99 to 102 atoms): 1,084 to 1,682 s each on 16 vCPUs (AMD EPYC, Intel Xeon).", "r²SCAN+rVV10 elastic constants in VASP, 6 runs (99 to 102 atoms): 1,859 to 3,529 s each on 16 vCPUs (AMD EPYC, Intel Xeon).", "HSE06 levels in VASP, 4 runs (99 to 102 atoms): 279 to 419 s each on 16 vCPUs (AMD EPYC).", "r²SCAN optical spectrum in VASP, 4 runs (99 to 102 atoms): 556 to 1,495 s each on 16 vCPUs (AMD EPYC, Intel Xeon).", "r²SCAN response to a field in VASP (again, by damped steps, as the Born charges had missed their sum rule) (102 atoms): 4,621 s on 16 vCPUs (AMD EPYC)."]}